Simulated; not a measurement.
{"formula": "La3Mg3IrPt2", "space_group": "P-62m", "property": "electric field gradients and quadrupole couplings", "method": {"name": "r²SCAN", "program": "dft", "known_error": "These runs use's own PAW data, which differ from the ground state's."}, "notes": ["The gradients are for atoms at rest. Vzz is the tensor's principal value of largest size. A coupling is the size of eQVzz/h, for the isotope's tabulated quadrupole moment Q (Stone, IAEA, INDC(NDS)-0833, 2021).", "Spin–orbit coupling is left out, which can move the gradients at and beside Ir and Pt. In our tests it moved some heavy elements' by next to nothing, and Bi's in Bi₂Se₃ by over half.", "We haven't compared a gradient at Pt with measurement, so the known error doesn't cover it."], "caution": "Some of these results are doubtful; see the notes after them.", "structure": {"cell": {"a": 7.57, "c": 4.222}, "sites": [["La", "3f", 0.4094, 0, 0], ["Mg", "3g", 0.7671, 0, 0.5], ["Ir", "1a", 0, 0, 0], ["Pt", "2d", "1/3", "2/3", 0.5]], "relaxed_in": "r²SCAN", "starting_structure": "a calculated one from the Open Quantum Materials Database"}, "values": {"sites": {"La": {"Vzz_1e21_V_per_m2": -3.25, "asymmetry": 0.43, "isotope": "139La", "quadrupole_coupling_size_MHz": 16.2, "highest_NQR_line_MHz": 3.41}, "Mg": {"Vzz_1e21_V_per_m2": 1.01, "asymmetry": 0.3, "isotope": "25Mg", "quadrupole_coupling_size_MHz": 4.85, "highest_NQR_line_MHz": 1.43}, "Ir": {"Vzz_1e21_V_per_m2": 3.27, "asymmetry": 0.0, "Vzz_axis": "along c", "isotope": "191Ir", "quadrupole_coupling_size_MHz": 64.6, "highest_NQR_line_MHz": 32.3}, "Pt": {"Vzz_1e21_V_per_m2": 22.1, "asymmetry": 0.0}}}, "ground_state": {"method": "r²SCAN", "program": "dft", "energy_above_hull_meV_per_atom": 9, "magnetic_order": "none"}, "notes_on_the_results": {"notes": ["At Ir, a coarser mesh of k-points changes the gradient by 8%.", "By Löwdin's projections in the DFT code, Ir's d orbitals hold 8.53 electrons, and dxy + dx²−y² − (dxz + dyz)/2 − dz² is −0.10, with z along the axis of Vzz. These counts move charge from anions to cations, so they compare only between sites with like neighbours, and to about 0.03 electron. A positive imbalance makes Vzz more positive, but uneven p orbitals, which aren't counted, often outweigh it.", "The gradient at Pt is what is left of large parts that cancel.", "The gradient at Ir is less sure than the known error says.", "At La, Mg and Pt, a coarser mesh of k-points may change the gradient by up to a quarter, or by 0.04 × 10²¹ V/m² where it is small."]}, "run_times": {"this_property": ["r²SCAN single point with electric field gradients (9 atoms, 2,299 k-points): 2.8 min on 4 vCPUs (Intel Xeon).", "r²SCAN single point with electric field gradients on a coarser k-mesh as a check (9 atoms, 1,215 k-points): 1.9 min on 4 vCPUs (Intel Xeon).", "r²SCAN single point (9 atoms, 588 k-points): 36 s on 4 vCPUs (AMD EPYC).", "Together these used 21 vCPU-minutes."]}}